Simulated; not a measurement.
{"formula": "BaRh5Sb2", "space_group": "Immm", "property": "optical response and colour of a metal", "method": {"name": "r²SCAN", "program": "dft", "known_error": "In our tests on 21 metals, its reflectance near 633 nm missed the measured one by 4 percentage points in the median, but by 19 to 28 in copper, TiN and AuAl₂, and in an earlier test by 38 in VN."}, "notes": ["The spectrum is that of independent particles, without local fields or spin–orbit coupling. The free electrons' damping isn't calculated, but taken as 0.1 eV. The transitions between bands are smeared by 0.1 eV, and their lifetimes, which would smooth peaks and dips, are left out.", "A reflectance is a flat surface's at normal incidence, and the colour is that of its mirror reflection in daylight. They and ε are means over polarisations. The film is free-standing and has that mean ε, and the sunlight is AM1.5G. The sphere is far smaller than the wavelength, and a value for a range is a mean over photon energy.", "The lowest plasmon is taken as the first energy at which ε₁ rises through zero with an ε₂ under 2, or under 5 if that zero is sharp. The strongest peak of energy loss can lie far higher. Over 8 eV ε₁ often grazes zero, so the plasmon can be many eV wide, and another zero could have counted. Its energy hasn't been tested against measurement."], "values": {"unscreened_plasma_energy_of_free_electrons_eV": 3.51, "least_unscreened_plasma_energy_over_polarisations_eV": 3.17, "polarisation_of_plasmon_and_onset": "along a", "lowest_plasmon_eV": 12.58, "interband_onset_eV": null, "reflectance_percent": {"450 nm": 53, "550 nm": 60, "633 nm": 61, "650 nm": 61}, "permittivity_at_633_nm": {"ε1": -6.5, "ε2": 22}, "interband_ε2": {"0.5 eV": 60, "0.75 eV": 43, "1 eV": 37, "1.25 eV": 37, "1.5 eV": 29, "2 eV": 21, "3 eV": 10, "5 eV": 5.1}, "plasmonic_quality_−ε1/ε2_at_633_nm": 0.29, "colour_CIELAB": {"L*": 82, "a*": -1, "b*": 6, "C*": 6}, "sunlight_absorbed_by_an_opaque_piece_percent": 39, "daylight_through_a_10_nm_film_percent": 24, "width_of_hyperbolic_range_eV": 0.0, "absorption_of_a_small_sphere_in_water_um2_per_um3": {"400 to 700 nm": 19, "700 to 1350 nm": 4.5}, "mean_interband_ε2_from_800_to_2500_nm": 40}, "structure": {"cell": {"a": 4.062, "b": 7.246, "c": 10.549}, "sites": [["Ba", "2a", 0, 0, 0], ["Rh", "2d", 0.5, 0, 0.5], ["Rh", "8l", 0, 0.1896, 0.3587], ["Sb", "4j", 0.5, 0, 0.2613]], "relaxed_in": "r²SCAN", "starting_structure": "a guess, made by putting other elements into a known structure and scaling its cell"}, "ground_state": {"method": "r²SCAN", "program": "dft", "energy_above_hull_meV_per_atom": 127, "magnetic_order": "none"}, "notes_on_the_results": {"notes": ["The free electrons' plasma energy is 3.51 eV (4.0 along a, 3.4 along b and 3.2 along c). The plasmon is given for light polarised along a, where the crystal conducts best. That polarisation's ε₁ first rises through zero at 0.87 eV, but with an ε₂ of 29 that is too damped to count as a plasmon. The lowest zero that is sharp, or has little loss, is the plasmon at 12.58 eV.", "For light polarised along a, the ε₂ of the transitions between bands is already over 1 at 0.3 eV, the lowest energy that is looked at, so no onset is given. A clear window, in which it stays under 1 just above the plasmon, is looked for only where the plasmon lies under 5 eV.", "At 633 nm, depending on the polarisation, it reflects 58% along a, 65% along b and 62% along c, a contrast of 7 points.", "The absorption of a small sphere of it in water has no strong, clear peak between 0.5 and 5 eV, but rises to 60 μm² per μm³ by 5 eV. The sphere's plasmon needs ε₁ near −3.5 and a small ε₂.", "From 6.41 eV to 7.91 eV, ε₁ is negative for one polarisation and positive for another, and that is the widest of several such stretches. But to count as hyperbolic it has to be larger in size than ε₂ in both, and no such range is 0.05 eV wide. Within that stretch it comes nearest at 6.84 eV, where ε is 0.01 + 5.0i along a, −1.1 + 5.4i along b and 1.4 + 5.3i along c."]}, "run_times": {"this_property": ["r²SCAN single point with independent-particle optics (8 atoms, 384 k-points, 96-point k-mesh for the optics, 140 bands, k·p interpolation between the k-points): 2.1 min on 4 vCPUs (AMD EPYC)."]}}